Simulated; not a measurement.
{"formula": "InSiTe3", "space_group": "P-31m", "property": "point defect", "of": {"defect": "I on Te's site"}, "method": {"name": "HSE06 supercell at one k-point, with the atoms held where r²SCAN+rVV10 left them after a search in PBEsol, and corrected for its size", "program": "VASP 6.6.1, with our DFT code for the band gap and the permittivities, and pydefect 0.10.1 for the correction", "known_error": "Twenty donors' levels were 0.13 eV from measured ones on average, but the eight deeper than 0.1 eV were 0.3 off and the worst 1.2."}, "notes": ["Charges from +1 to −1 were calculated, in a supercell of 50 atoms whose images lie 10.1 Å apart. There, at one mean-value k-point, away from Γ, VASP relaxed eight defect structures with PBEsol, and then, with r²SCAN+rVV10, the best at each charge that the defect held. A relaxation stops, often at its first step in the second functional, once it is predicted to gain under 4 meV more in the first or 8 meV in the second, and that gain is counted. One that runs out of steps may have up to 50 meV left. The size correction (after Kumagai and Oba) uses a static permittivity of 9 to 21 by axis.", "A DX centre isn't ruled out, since the search has missed that deep state of charge −1 in other such donors. Only the nearest neighbours are listed, so longer bonds may be left out.", "A shallow level's depth isn't the hybrid's own, since the model takes its mass and permittivity from the study in r²SCAN.", "The remaining notes are on the crystal's structure and ground state.", "Without spin–orbit coupling, a narrow gap in r²SCAN+rVV10 of a compound of Sb, Te, Hg or Tl can be too wide as well as too narrow.", "With spin–orbit coupling a gap in r²SCAN+rVV10 is usually too narrow, so it needn't be nearer the real one than the gap without."], "caution": "Some of these results are doubtful; see the notes after them.", "values": {"host_band_gap_eV": 0.95, "stable_charges": [1, 0], "further_charges_may_be_stable": true, "transition_levels": [{"charges": "+1/0", "above_valence_band_eV": 0.94, "below_conduction_band_eV": 0.02, "kind": "shallow donor"}]}, "structure": {"cell": {"a": 7.076, "c": 7.212}, "sites": [["In", "2c", "1/3", "2/3", 0], ["Si", "2e", 0, 0, 0.1602], ["Te", "6k", 0.3389, 0, 0.2627]], "relaxed_in": "r²SCAN+rVV10", "starting_structure": "a calculated one from the Materials Project"}, "ground_state": {"method": "r²SCAN+rVV10", "program": "our DFT code", "energy_above_hull_meV_per_atom": 0, "magnetic_order": "none"}, "notes_on_the_results": {"notes": ["VASP then ran HSE06 on two of the defect's structures and on the perfect cell, with the atoms held. Those are the states that were stable in r²SCAN or might become so, and the hybrid hasn't tested any other charge. The valence-band top is the perfect cell's highest level, moved by r²SCAN's step from its k-point to the true top, and the gap of 1.0 eV is HSE06's by our DFT code. These values leave out spin–orbit coupling, which narrows the ground state's gap by 0.10 eV.", "As the Fermi level rises through the gap, the defect's charge goes from +1 to 0. (+1/0) is shallow: no deeper state of its electron was found, and a hydrogen-like model with a calculated band mass of 0.31 free-electron masses binds it by roughly 0.016 eV. No negative state was found to be stable in the gap.", "Counting from the valence-band top, the study from r²SCAN+rVV10's energies, in the same gap, has (+1/0) shallow, about 0.016 eV from the conduction-band bottom by a hydrogen-like model.", "At a charge of +1, it has 1 Si at 2.53 Å, where Te had 1 Si at 2.51 Å and 2 In at 3.01 Å.", "In HSE06 some of the charge is in a band at a charge of 0, so that state is left out.", "These further numbers aren't settled. A state at a charge of 0 isn't counted, since some of the charge is in a band. If it is counted, then by HSE06's own states, at +1 and 0, (+1/0) lies 0.15 eV inside the conduction band. The energy of so spread an electron depends on the cell. At its one k-point, the perfect crystal's lowest empty level lies 0.33 eV above the conduction-band bottom, and the electron gains up to 0.08 eV by exchange with itself."]}, "run_times": {"this_property": ["Our DFT code, r²SCAN single point, 2 runs (10 atoms): 5 s (4×4×4 k-mesh) and 7 s (150 k-points) on 4 vCPUs (AMD EPYC).", "Our DFT code, r²SCAN single point with band energies (10 atoms, 81 k-points, bands at 66 k-points): 5 s on 16 vCPUs (AMD EPYC).", "Our DFT code, r²SCAN single point with band energies, 4 runs (10 atoms): from 6 s (4×4×4 k-mesh, bands at 4 k-points) to 8 s (81 k-points, bands at 33 k-points) on 4 vCPUs (AMD EPYC), summing to 29 s.", "Our DFT code, HSE06 single point with band energies (10 atoms, 4×4×4 k-mesh, bands at 3 k-points): 86 s on 16 vCPUs (AMD EPYC).", "Our DFT code, r²SCAN DFPT Γ-point phonons, permittivity and Born charges with their ground state (10 atoms, 81 k-points, 192-point k-mesh for the density and further k-points of its own for the field's response): 76 s on 16 vCPUs (AMD EPYC).", "pydefect, finite-size charge corrections, 8 runs: 2 to 3 s each on 4 vCPUs (AMD EPYC), summing to 23 s.", "Its runs, timed or not, include those on the perfect crystal, and the semilocal search for the defect's structures."]}}